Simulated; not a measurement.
{"formula": "RbAuCl2", "space_group": "R-3m", "property": "effective masses", "method": {"name": "r²SCAN+rVV10 without spin–orbit coupling or phonons, as the bare bands' conductivity masses, averaged over each edge's carriers at 300 K", "program": "The DFT code and BoltzTraP2 26.3.1", "known_error": "We have no test on bands as narrow as its holes', whose masses depend strongly on the functional, and whose real carriers often hop as small polarons, while in our tests the electrons' masses of 12 semiconductors were 8% off HSE06's."}, "notes": ["A carrier's mass is the harmonic mean over directions.", "The distance to the next band is the least at one k-point, among the states within 0.1 eV of the edge.", "Spin–orbit coupling on its heavy atoms can change the masses markedly.", "Spin–orbit coupling splits a degenerate valence top, and can make the holes' density-of-states mass lighter.", "Coordinates of k are in the reciprocal axes of the conventional cell.", "The remaining notes are on the crystal's structure and ground state.", "In our tests on compounds of Rh, Ir, Pd, Pt or Au with oxygen or a halogen, the gap in r²SCAN+rVV10 was typically 30 to 50% narrower than HSE06's, which may itself be too wide.", "With spin–orbit coupling a gap in r²SCAN+rVV10 is usually too narrow, so it needn't be nearer the real one than the gap without."], "values": {"electron_mass_mₑ": 0.75, "electron_masses_by_direction_mₑ": {"in the ab plane": 1.0, "along c": 0.48}, "electron_density_of_states_mass_mₑ": 0.78, "effective_density_of_conduction_states_at_300_K_per_cm3": 1.7e+19, "conduction_bottom_at": "Γ", "distance_to_the_next_conduction_band_eV": 2.91, "hole_mass_mₑ": 4.0, "hole_masses_by_direction_mₑ": {"in the ab plane": 11, "along c": 1.8}, "hole_density_of_states_mass_mₑ": 8.0, "effective_density_of_valence_states_at_300_K_per_cm3": 5.7e+20, "valence_top_at": "zone-boundary point k = (0, 0, 1.5)", "distance_to_the_next_valence_band_eV": 0.0}, "structure": {"cell": {"a": 5.136, "c": 21.629}, "sites": [["Rb", "3a", 0, 0, 0], ["Au", "3b", 0, 0, 0.5], ["Cl", "6c", 0, 0, 0.3952]], "relaxed_in": "r²SCAN+rVV10", "starting_structure": "a calculated one from the Alexandria database"}, "ground_state": {"method": "r²SCAN+rVV10", "program": "dft", "energy_above_hull_meV_per_atom": 136, "magnetic_order": "none"}, "notes_on_the_results": {"notes": ["Two bands meet at the valence top, to within 5 meV."]}, "run_times": {"this_property": ["r²SCAN+rVV10 single point with band energies, 3 runs (4 atoms, 108 k-points): from 13 s (bands at 40 k-points) to 18 s (bands at 222 k-points) on 4 vCPUs (Intel Xeon), summing to 47 s.", "r²SCAN+rVV10 single point with band energies, 2 runs (4 atoms, 108 k-points, bands at 320 k-points): 4 to 12 s each on 16 vCPUs.", "BoltzTraP2, band interpolation and Boltzmann transport (4 atoms, 4 bands, 452 irreducible k-points): 7 s on 4 vCPUs (AMD EPYC).", "Together these used 7.9 vCPU-minutes."]}}